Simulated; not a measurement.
{"fragment": "HCOO", "formula": "CHO2", "covered_by": "CO*, 6 in the cell, or 6.0 a nm²", "face": "Rh(111)", "about": "Part of a network of reactions for the thermal atomic layer deposition of Rh on itself. The slab was cut from the crystal at rev-vdW-DF2's lattice (a = 3.811 Å), and is 6.6 Å thick, with its lowest 50% of atoms held. In rev-vdW-DF2's tests of this slab with Cl, CO and an adatom, a finer k-mesh than the energies' moved an energy of adsorption by up to 0.01 eV (0.6%), a wider cell (where the site was the same) by 0.04 eV (2.1%), and more held layers by 0.06 eV (3.0%), where the percentages are of those energies' mean size. The clean slab has no moment in rev-vdW-DF2, but r²SCAN+rVV10 has a magnetic state that is 3 meV an atom lower, which isn't used.", "method": "Plane-wave PAW DFT in our DFT code. rev-vdW-DF2 made the structures and vibrations, from starts that learned potentials proposed, and r²SCAN+rVV10, optB88-vdW and RPBE are single points on those structures. optB88-vdW is close kin to rev-vdW-DF2, so their agreement shows little. RPBE has no dispersion, so it binds large fragments too weakly, to the slab and to each other. A star marks what is adsorbed. Energies are electronic, with no zero-point energy unless they say so. PET-MAD ran with D3 dispersion. The slab is Rh64, with its lowest 32 atoms held, in a cell of 1.01 nm² by 22.5 Å, with a dipole correction. Its k-mesh is 2×2 shifted for structures and 3×3 shifted for energies, which are extrapolated from a Gaussian smearing of 0.2 eV. Each energy had a search for lower electronic states. rev-vdW-DF2's also tested for a magnet, and the other methods have spin only where it found one. In a bond or a structure the slab's atoms are marked (s) and the layer's (l), and z is from the slab's highest atom under the layer alone. Atoms count as bonded within 1.22 times the sum of their covalent radii plus 0.1 Å, and hollows of different stacking aren't told apart. Wavenumbers are with the slab held still, so by the reduced mass the stretch of a bond to one of its atoms is too low, by up to about half where that atom is much the lighter. The layer is held still too, so the stretch of a heavy atom's bond to one of its light atoms can be several times too low. The layer's copies are spectators, and whatever the equation names is added to them. Every structure has that same count, which stay whole on the slab but are arranged anew, and its energy is taken against the layer alone, as its own search arranged it, which needn't be the lowest way. What is added can squeeze the spectators into the rest of a small cell, which can cost more than on a wide face at this coverage. Only a metal atom that is added, bare or in a complex, may bond to spectators, and not if one of its ligands is their like. Any other bond to one counts as another species, and so as another step. Whether such a layer would form, or last at a process's temperature, isn't tested here.", "the_layer_alone_in_rev-vdW-DF2": {"copies_by_their_bonds": {"C to 3 Rh": 6}}, "known_errors": ["Against 9 binding energies of H, O and small molecules on Ru, Rh and Ir, derived from measurements, the mean absolute error was 0.33 eV (29% of the mean size) in rev-vdW-DF2, 0.49 (43%) in r²SCAN+rVV10, 0.33 (29%) in optB88-vdW and 0.29 (25%) in RPBE. In rev-vdW-DF2, all of them were too strong. RPBE's error is mostly that of NH₃ and two alkanes, which it binds too weakly or not at all. In rev-vdW-DF2, 7 differences between them of over 0.2 eV (0.61 on average) were 25% off, and 100% had the right sign. So rev-vdW-DF2 missed our pass mark (0.2 eV and 25%, with differences under 50% off and 85% right in sign). Trends between faces are barely tested. No measured case had a halogen, a precursor or a large ligand, or was on Mo or a compound.", "That check is of clean faces. Among spectators only two values were checked, water's binding among O on Ru and CO's barrier to burning among O on Rh (with 0.44 of a layer, against the measured 0.5), and the mean absolute error was 0.18 eV (20% of the mean size) in rev-vdW-DF2, 0.33 (37%) in r²SCAN+rVV10, 0.18 (21%) in optB88-vdW and 0.27 (30%) in RPBE. These are too few for a pass.", "A lower arrangement may exist. A fragment that is no step's reactant has seldom had such a start.", "Of 161 random states and tops on covered faces, a search twice as long from another seed found one lower by over 0.1 eV for 29 (18%), by 1.12 eV at most, and only a higher one for 25. It found one for 1 of the 2 that had none.", "In 14 random cases with no spin in the narrower cells, VASP's r²SCAN+rVV10 gave the saddles' heights over their two ends within 0.008 eV of this program's on average (1.0% of their mean size), and 0.04 eV at worst."], "search": "The learned potential PET-MAD relaxed 56 starts, and then 32 changes to the lowest. Another learned potential relaxed the lowest again. DFT relaxed 5 of the proposed structures.", "reaction": "2 H2O(g) + CH4(g) → HCOO* + 3.5 H2(g)", "its_energy_eV": {"covered": {"rev-vdW-DF2": 1.09, "r²SCAN+rVV10": 1.13, "optB88-vdW": 0.91, "RPBE": 2.15, "range": "1.24 eV, 94% of their mean size (0.22 eV without RPBE)", "signs": "agree"}, "clean": {"rev-vdW-DF2": 1.13, "r²SCAN+rVV10": 1.17, "optB88-vdW": 0.98, "RPBE": 2.0}}, "rise_from_the_clean_face_eV": {"rev-vdW-DF2": -0.04, "r²SCAN+rVV10": -0.04, "optB88-vdW": -0.07, "RPBE": 0.15, "range": "0.22 eV, of values near zero (0.03 eV without RPBE)", "signs": "differ, but only by RPBE's"}, "in_rev-vdW-DF2": {"bonded": "O to 1 Rh (×2)", "bonded_on_the_clean_face": "O to 1 Rh (×2)", "bonds_to_the_slab_Å": {"O1–Rh(s)": [2.08], "O4–Rh(s)": [2.07]}, "own_bonds_Å": {"O1–C2": 1.27, "C2–H3": 1.1, "C2–O4": 1.27}, "bader_charge_e": -0.44, "bader_charges_e": {"O1": -1.07, "C2": 1.57, "H3": 0.12, "O4": -1.06}, "work_function_eV": {"the_layer_alone": 6.9, "with_it": 6.52}, "wavenumbers_cm-1": "94 130 133 319 330 361 743 958 1291 1308 1470 2977", "to_the_nearest_spectators_Å": ["O4–C(l) 3.28", "O4–C(l) 3.31", "O4–C(l) 3.43"], "structure_Å": "O1 0.00 0.00 1.97; C2 -0.62 0.96 2.53; H3 -0.62 0.96 3.63; O4 -1.23 1.91 1.97; Rh(s) 0.09 -0.17 -0.10; Rh(s) -1.27 2.11 -0.10; C(l) 1.45 3.70 1.38; C(l) -3.96 3.70 1.40; C(l) -1.26 5.29 1.37"}, "run_times": ["a search for a fragment's layers with the learned potential PET-MAD (104 atoms): 1,546 s on 16 vCPUs (AMD EPYC).", "anneals by molecular dynamics, and relaxations with a learned potential, and not DFT (76 atoms): 81 s on one shared H100.", "relaxations with a learned potential, and not DFT, 2 runs (76 to 80 atoms): 2 to 3 s each on one shared H100.", "rev-vdW-DF2 relaxation of a slab in our DFT code, 9 runs (76 to 80 atoms): 43 to 203 s each on 16 vCPUs (AMD EPYC, Intel Xeon).", "rev-vdW-DF2 single point on a slab in our DFT code, with a search for lower electronic states, 4 runs (76 to 80 atoms): 33 to 800 s each on 16 vCPUs (AMD EPYC, Intel Xeon).", "a search for a fragment's poses with the learned potential PET-MAD (68 atoms): 544 s on 16 vCPUs (AMD EPYC).", "a search for a fragment's poses among spectators with the learned potential PET-MAD (80 atoms): 274 s on 16 vCPUs (Intel Xeon).", "r²SCAN+rVV10 single point on a slab in our DFT code, with a search for lower electronic states, 2 runs (76 to 80 atoms): 129 to 191 s each on 16 vCPUs (AMD EPYC).", "optB88-vdW single point on a slab in our DFT code, with a search for lower electronic states, 2 runs (76 to 80 atoms): 56 to 170 s each on 16 vCPUs (AMD EPYC, Intel Xeon).", "RPBE single point on a slab in our DFT code, with a search for lower electronic states, 2 runs (76 to 80 atoms): 45 to 78 s each on 16 vCPUs (AMD EPYC, Intel Xeon).", "rev-vdW-DF2 force constants of an adsorbate by finite differences in our DFT code (80 atoms): 305 s on 16 vCPUs (AMD EPYC)."]}